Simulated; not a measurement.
{"formula": "KAsF6", "space_group": "R-3", "property": "spin–orbit splittings at the band edges", "method": {"name": "r²SCAN with spin–orbit coupling", "program": "dft", "known_error": "In our tests on 11 semiconductors with no atom heavier than tellurium, r²SCAN's split-off energies were typically 5% under the measured ones (in Carrier and Wei, arXiv:cond-mat/0403409), while its gaps are usually too narrow, and its spin splittings have had only one test against measurement (Sakano et al., arXiv:1205.3005)."}, "notes": ["The bands, and so the gap, were made self-consistent with spin–orbit coupling, with no atom moved.", "The crystal has an inversion, which with time reversal keeps every level twofold, so no band's spins are split.", "The remaining notes are on the crystal's structure and ground state.", "The gap of a halide in r²SCAN is typically 25 to 35% too narrow, by our tests."], "values": {"r²SCAN_gap_without_the_coupling_eV": 6.55, "r²SCAN_gap_with_the_coupling_eV": 6.55, "valence_top_at": "Γ", "conduction_bottom_at": "Γ", "valence_spin_splitting_meV": 0, "valence_spin_splitting_coefficient_α_eV_Å": 0, "conduction_spin_splitting_meV": 0, "conduction_spin_splitting_coefficient_α_eV_Å": 0}, "structure": {"cell": {"a": 7.303, "c": 7.17}, "sites": [["K", "3a", 0, 0, 0], ["As", "3b", 0, 0, 0.5], ["F", "18f", 0.0682, 0.2181, 0.6421]], "relaxed_in": "r²SCAN", "starting_structure": "a measured one from the Crystallography Open Database"}, "ground_state": {"method": "r²SCAN", "program": "dft", "energy_above_hull_meV_per_atom": 0, "magnetic_order": "none"}, "notes_on_the_results": {"notes": ["Without the coupling, neither edge is a threefold level that lies clear of the other bands, so no split-off energy is given."]}, "run_times": {"this_property": ["r²SCAN+SOC single point with band energies (8 atoms, 100 k-points, with a search for the band edges over many further k-points): 9 s on 16 vCPUs (Intel Xeon)."]}}